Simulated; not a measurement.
{"formula": "NaLiCO3", "space_group": "P-62m", "property": "piezoelectric response", "method": {"name": "r²SCAN, from the Berry phases and stresses of strained cells, the Born charges and the vibrations at Γ, at 0 K", "program": "dft", "known_error": "In our tests of r²SCAN on three crystals like wurtzite, d₃₃ was 2 to 20% from the measured one, and a soft crystal's coefficients, or those whose electrons' and atoms' parts largely cancel, can be much further off."}, "notes": ["The remaining notes are on the crystal's structure and ground state.", "The gap in r²SCAN is typically 20 to 30% too narrow, by our tests."], "structure": {"cell": {"a": 8.305, "c": 3.316}, "sites": [["Na", "3f", 0.3476, 0, 0], ["Li", "3g", 0.7129, 0, 0.5], ["C", "1a", 0, 0, 0], ["C", "2d", "1/3", "2/3", 0.5], ["O", "3f", 0.8452, 0, 0], ["O", "6k", 0.2374, 0.4879, 0.5]], "relaxed_in": "r²SCAN", "starting_structure": "a calculated one from the Open Quantum Materials Database"}, "values": {"largest_longitudinal_e_C_per_m2": null, "largest_longitudinal_d_pC_per_N": null, "largest_shear_d_pC_per_N": null, "size_of_hydrostatic_d_pC_per_N": null, "largest_longitudinal_g_mV_m_per_N": null, "largest_thickness_coupling_k2_percent": null, "largest_shear_thickness_coupling_k2_percent": null, "largest_clamped_film_e31f_C_per_m2": null, "largest_harvesting_figure_GPa": null, "e_C_per_m2": null, "d_pC_per_N": null}, "ground_state": {"method": "r²SCAN", "program": "dft", "energy_above_hull_meV_per_atom": 13, "magnetic_order": "none"}, "notes_on_the_results": {"notes": ["No reliable coefficients were found. A vibration at Γ is imaginary, at 58i cm⁻¹, so in r²SCAN the crystal would distort, unless zero-point motion or heat holds it. The response to a strain is given only at a minimum. That vibration's kinetic energy is 74% O and 19% Na. Moving the atoms along the vibration at 58i cm⁻¹ would lower the space group to P-6.", "The remaining notes are on the crystal's structure and ground state.", "The crystal lies 13 meV per atom above another structure of this formula, a measured one (COD 2004377) in space group P1."]}, "run_times": {"this_property": ["r²SCAN DFPT Γ-point phonons, permittivity and Born charges with their ground state (18 atoms, 63 k-points, further k-points of its own for the field's response): 33 s on 16 vCPUs (Intel Xeon)."]}}